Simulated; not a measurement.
{"formula": "ScHfCu4", "space_group": "P4/mmm", "property": "magnetic ground state among collinear orders", "method": {"name": "r²SCAN", "program": "dft", "known_error": "On metals with no moment on V to Ni or in an f shell in our tests, it told rightly whether a magnet has a net moment or is an antiferromagnet in 4 of 7, gave moments to 7 of 18 that have no magnetic order, and made weak magnets' moments several times too large. Its competing phases and elements may have used any of our builds. Put on one zero, their energies agreed within 0.13 meV per atom in nine of ten, but about one magnetic run in fifty ended in another state."}, "notes": ["The moments are spins alone, and a site's is that within a sphere whose radius is about 0.4 of its atom's shortest bond.", "The values with spin–orbit coupling rest on a further run, with no atom moved and the spins started along c. All the others leave it out.", "The polarisation is averaged over about 0.1 eV."], "caution": "Some of these results are doubtful; see the notes after them.", "structure": {"cell": {"a": 3.271, "c": 8.319}, "sites": [["Sc", "1a", 0, 0, 0], ["Hf", "1d", 0.5, 0.5, 0.5], ["Cu", "2g", 0, 0, 0.3244], ["Cu", "2h", 0.5, 0.5, 0.1752]], "relaxed_in": "r²SCAN", "starting_structure": "a calculated one from the Open Quantum Materials Database"}, "values": {"magnetic_order": "ferromagnetic", "kind_of_order_is_decided_in_this_method": false, "net_moment_μB_per_formula_unit": 0.26, "magnetisation_T": 0.034, "site_moments_μB": {"Hf": 0.12}, "spin_polarisation_at_fermi_level_percent": 13, "with_spin_orbit": {"net_spin_moment_μB_per_formula_unit": 0.19}, "without_it_on_the_same_k_points": {"net_spin_moment_μB_per_formula_unit": 0.2}, "list_of_orders": [{"order": "parallel spins", "energy_meV_per_magnetic_atom": 0}, {"order": "no moments", "energy_meV_per_magnetic_atom": 13.1}]}, "ground_state": {"method": "r²SCAN", "program": "dft", "energy_above_hull_meV_per_atom": 17}, "notes_on_the_results": {"notes": ["By their coarse meshes of k-points, the list's energies can be several meV off.", "The magnetic order is undecided, since a rougher run with opposed spins, which are slight within the atomic spheres, ended near or below parallel spins and wasn't followed up. The values are for the lowest of the other states. DFT often gives a metal weak moments that the real one lacks, so this one's may not be real.", "No state is clearly lower than this one, of those found from six collinear starts. The list's distances and energies, per Hf, are from rougher runs with fewer k-points, on the structure relaxed from parallel spins. With the two compared states relaxed and with the full k-points, the best other state lies 10.2 meV per Hf higher. One rougher run, whose opposed spins are slight within the atomic spheres, ended 0.4 meV per Hf below parallel spins, and isn't counted among the other states. So parallel spins may lead by less or not at all."]}}